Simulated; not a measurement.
{"formula": "BaTi4O9", "space_group": "Pmmn", "property": "point defect", "of": {"defect": "Nb on Ti's site", "site": ["Ti", "4e", 0.25, 0.538, 0.695]}, "method": {"name": "r²SCAN supercell at one k-point, searched from several starting structures in PBEsol, relaxed in VASP, given its energies by single points in our DFT code, corrected for its size, and set against HSE06's band edges, with VASP's changes of energy in a larger supercell of 224 atoms", "program": "VASP 6.6.1 for the supercells' structures, with our DFT code for their energies, our DFT code for the band edges and the permittivity, and pydefect 0.10.1 for the correction", "known_error": "Twenty donors' levels were 0.15 eV from measured ones on average, but the seven deeper than 0.1 eV were 0.4 off and the worst 1.4; formation energies were 0.5 eV off for Schottky and Frenkel pairs, nearly all in halides, and a like calculation of neutral oxygen vacancies was 0.8 eV off; those tests had no larger supercell. All those tests but the oxygen vacancies' had VASP's energies for the supercells, and not our DFT code's. The cells weren't relaxed again in our DFT code, which would usually change the energies only slightly."}, "notes": ["Where Nb has a partly filled d or f shell, its levels are less sure, since r²SCAN misplaces such a shell.", "The remaining notes are on the crystal's structure and ground state.", "In a wide-gap oxide of Ti, V, Nb, Ta, Mo or W, the gap in r²SCAN is typically 0 to 15% below the measured edge of absorption, by our tests."], "caution": "Some of these results are doubtful; see the notes after them.", "structure": {"origin_choice": 2, "cell": {"a": 3.786, "b": 14.571, "c": 6.323}, "sites": [["Ba", "2a", 0.25, 0.25, 0.2118], ["Ti", "4e", 0.25, 0.538, 0.695], ["Ti", "4e", 0.25, 0.6284, 0.248], ["O", "2b", 0.25, 0.75, 0.1604], ["O", "4e", 0.25, 0.0104, 0.3485], ["O", "4e", 0.25, 0.0994, 0.7593], ["O", "4e", 0.25, 0.5956, 0.938], ["O", "4e", 0.25, 0.6511, 0.5431]], "relaxed_in": "r²SCAN", "starting_structure": "a calculated one from the Materials Project"}, "values": {"host_band_gap_eV": 4.43, "stable_charges": [1, -1], "transition_levels": [{"charges": "+1/-1", "above_valence_band_eV": 4.03, "below_conduction_band_eV": 0.41}], "formation_energy_with_fermi_level_at_valence_band_top_eV": {"+1": -3.48, "-1": 4.58}, "formation_energy_with_fermi_level_in_mid_gap_eV": -1.26, "growth_for_these_energies": {"favours_the_defect": "most", "chemical_potentials_from_elements_at_0_K_eV": {"Nb": -0.92, "Ti": -2.41}, "in_equilibrium_with": ["the phases into which the crystal would decompose, in its place", "solid Ba₂Ti₉O₂₀ from the Materials Project", "solid Ba₄Ti₁₃O₃₀ from the Materials Project", "solid Ba₃Ti₂₀O₄₀ from the Materials Project", "solid Ba₆Ti₇Nb₉O₄₂ from the Materials Project"]}}, "ground_state": {"method": "r²SCAN", "program": "our DFT code", "energy_above_hull_meV_per_atom": 9, "magnetic_order": "none"}, "notes_on_the_results": {"notes": ["Charges from +1 to −1 were calculated, in a supercell of 112 atoms whose images lie 9.9 Å apart. There, at one mean-value k-point, away from Γ, VASP relaxed 30 defect structures with PBEsol, and then, with r²SCAN, the best at each charge that the defect held. A relaxation stops, often at its first step in the second functional, once it is predicted to gain under 4 meV more in the first or 8 meV in the second, and that gain is counted. One that runs out of steps may have up to 50 meV left. The size correction (after Kumagai and Oba) uses a static permittivity of 37 to 57 by axis. Each of two sites of Ti had its own search through the charges. The numbers here are for the site Ti1, on which the defect costs least in r²SCAN, to within 0.05 eV, at a charge of −1.", "Aligned by the mean electrostatic potential, HSE06's valence-band top lies 0.67 eV below r²SCAN's, and its conduction-band bottom 0.55 eV above r²SCAN's, whose gap is 3.21 eV with the supercell's settings. Unless it is said below, a deep level stays put while those edges move, so its depth changes by that edge's shift.", "The formation energies and levels are from single points in our DFT code with r²SCAN, at the same k-point, on the structures that VASP relaxed: the perfect cell's and the defect's at charges of +1, 0 and −1, and also as the trapped electron distorts it. The elements' energies are our DFT code's too, as the chemical potentials are. The structures, the spins, the orbitals that decide which states count, the changes in the larger supercell and the relaxation that follows a capture are VASP's. So are r²SCAN's own gap and band edges above. Any other structure's energy is VASP's, plus the two codes' difference at the nearest of those charges.", "With r²SCAN, VASP also relaxed the states that are stable or nearly so in a larger supercell, of 224 atoms whose images lie 14.7 Å apart, and corrected them likewise. That changed their energies by +0.02 eV at +1, −0.03 eV at 0, +0.01 eV at 0 with the electron trapped and +0.03 eV at −1. The results include those changes, while the structures, the relaxation that follows a capture and any other state's energy are the first cell's. Counting from the valence-band top, the first cell alone gave (+1/−1) at 4.02 eV.", "The level (+1/−1) takes more than one electron at once (negative U), and there the charge 0 lies 0.12 eV higher with its electron self-trapped (and its self-interaction taken out).", "At a charge of +1, it has 5 O at 1.82 to 2.08 Å, where Ti had 5 O at 1.75 to 2.04 Å. At a charge of −1, it has 5 O at 1.82 to 2.17 Å, where Ti had 5 O at 1.75 to 2.04 Å, and lies 0.3 Å off the site.", "These energies put the crystal 9 meV per atom above its competing phases of other formulas, which is within the functional's error, so it is taken as level with them, which narrows the chemical potentials' range or fixes them.", "The following capture's numbers are only for information, and aren't settled, since one of its two states is never stable. At a charge of 0 the defect can capture a hole from the valence-band top, which frees 4.15 eV. The atoms then move, by 2.3 amu^½ Å in mass-weighted distance, and give 0.85 eV to phonons, so the emission peaks at 3.30 eV. Of that relaxation, 0.29 eV is the correction for the cell's size, mostly for the ions' polarisation beyond it. The motion and its forces are only those within the cell. By the forces that set off that motion, the phonons' mean energy is 80 meV, and so the Huang–Rhys factor is 11. That makes the band 0.61 eV wide at half its height in the cold, and 0.64 eV at 300 K. The two states' parabolas cross 3.2 eV up, which is the classical barrier to capture without light. Any error in HSE06's gap passes into these energies. This capture is at the level (+1/0), 4.15 eV above the valence-band top and 0.29 eV below the conduction-band bottom. That isn't among the levels above, since the state at a charge of 0 misses being stable by 0.12 eV where it comes nearest. In that state the electron traps itself. 59% of its orbital is on one Nb. The Nb's 6 bonds to O, of 1.82 to 2.30 Å, lengthen by between 0.00 and 0.11 Å.", "The levels on the other site are only for information, and are from r²SCAN's energies in the first supercell, counted from HSE06's valence-band top. On Ti2 it costs 0.08 eV less in mid-gap, and has (+1/−1) at 4.14 eV.", "With the Fermi level at the valence-band top, the formation energy is 0.67 eV at a charge of 0. By these runs that charge is never stable.", "O₂ is taken as no richer than at 1000 K and 1 bar, and all else is at 0 K. With the Fermi level less than 3.48 eV above the valence-band top its energy is below zero, so it would form until it had pushed the Fermi level back.", "Each charge's spin was chosen at a k-point that splits degenerate levels, and in PBEsol unless another came close there, so a higher one may be the true one. Only the nearest neighbours are listed, so longer bonds may be left out. An element's sites are numbered in the order in which the structure lists them. In such a compound of Ti, HSE06's gap may be too wide as well as too narrow, and the levels' depths err with it. The edges' error also passes into the formation energies of charged states, and of those with a shallow or localised carrier."]}, "run_times": {"this_property": ["Our DFT code, r²SCAN single point, 6 runs: from 21 s (28 atoms, 24 k-points) to 5.1 min (112 atoms, 1 k-point, spin-polarised) on 4 vCPUs, summing to 12 min.", "Our DFT code, HSE06 single point with band energies (28 atoms, 18 k-points, bands at 8 k-points): 3.5 min on 16 vCPUs (AMD EPYC).", "Our DFT code, r²SCAN single point with band energies, 2 runs (28 atoms, 64 k-points): 36 s (bands at 4 k-points) and 83 s (bands at 14 k-points) on 4 vCPUs.", "Our DFT code, r²SCAN DFPT Γ-point phonons, permittivity and Born charges with their ground state (28 atoms, 24 k-points, further k-points of its own for the field's response): 1.8 min on 16 vCPUs (Intel Xeon).", "pydefect, finite-size charge corrections, 48 runs: 2 to 11 s each on 4 vCPUs, summing to 2.7 min.", "Its runs, timed or not, include those on the perfect crystal, and any on an element, but not those behind its hull of competing phases."]}}